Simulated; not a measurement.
{"formula": "Sc2PtAg", "space_group": "Fm-3m", "property": "plasma frequency and Fermi velocity", "method": {"name": "r²SCAN", "program": "The DFT code and BoltzTraP2 26.3.1", "known_error": "In our tests on 28 metals, its plasma frequencies missed the measured ones by 13% in the median and were mostly too high, most of all in the magnets Fe and FeSn, at 1.7 and 2.6 times the measured."}, "notes": ["BoltzTraP2 interpolated the bands from 256 irreducible k-points. The sums over the Fermi surface are at 300 K, without spin–orbit coupling. The plasma frequency is Drude's, unscreened. All electrons are taken to have one mean free path λ, which isn't calculated. Correlations that make electrons heavier are left out."], "values": {"plasma_frequency_eV": 5.35, "rms_fermi_velocity_1e5_m_per_s": 5.74, "resistivity_times_mean_free_path_1e-16_ohm_m2": 10.2}, "structure": {"cell": {"a": 6.674}, "sites": [["Sc", "8c", 0.25, 0.25, 0.25], ["Pt", "4a", 0, 0, 0], ["Ag", "4b", 0.5, 0.5, 0.5]], "relaxed_in": "r²SCAN", "starting_structure": "a calculated one from the Alexandria database"}, "ground_state": {"method": "r²SCAN", "program": "dft", "energy_above_hull_meV_per_atom": 16, "magnetic_order": "none"}, "notes_on_the_results": {"notes": ["On their own k-mesh, these sums have 0.62 states per eV and atom at the Fermi level."]}, "run_times": {"this_property": ["r²SCAN single point with band energies, 5 runs (4 atoms, 9×9×9 k-mesh): from 6 s (bands at 45 k-points) to 13 s (bands at 320 k-points) on 4 vCPUs (AMD EPYC), summing to 46 s.", "BoltzTraP2, band interpolation and Boltzmann transport, 3 runs (4 atoms, 4 bands): from 8 s (45 irreducible k-points) to 10 s (104 irreducible k-points) on 4 vCPUs (AMD EPYC), summing to 27 s.", "Together these used 4.9 vCPU-minutes."]}}